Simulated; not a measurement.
{"formula": "La2Rh3AuGe4", "space_group": "P-4m2", "property": "plasma frequency and Fermi velocity", "method": {"name": "r²SCAN", "program": "The DFT code and BoltzTraP2 26.3.1", "known_error": "In our tests on 28 metals, its plasma frequencies missed the measured ones by 13% in the median and were mostly too high, most of all in the magnets Fe and FeSn, at 1.7 and 2.6 times the measured."}, "notes": ["BoltzTraP2 interpolated the bands from 276 irreducible k-points. The sums over the Fermi surface are at 300 K, without spin–orbit coupling. The plasma frequency is Drude's, unscreened. All electrons are taken to have one mean free path λ, which isn't calculated. Correlations that make electrons heavier are left out."], "values": {"plasma_frequency_eV": 4.06, "rms_fermi_velocity_1e5_m_per_s": 4.49, "resistivity_times_mean_free_path_1e-16_ohm_m2": 13.9, "lowest_plasma_frequency_eV": 2.28, "highest_plasma_frequency_eV": 4.71, "resistivity_times_mean_free_path_along_best_axis_1e-16_ohm_m2": 10.5, "resistivity_times_mean_free_path_along_worst_axis_1e-16_ohm_m2": 39.6}, "structure": {"cell": {"a": 4.36, "c": 10.093}, "sites": [["La", "2g", 0, 0.5, 0.2592], ["Rh", "1a", 0, 0, 0], ["Rh", "2g", 0, 0.5, 0.6204], ["Au", "1b", 0.5, 0.5, 0], ["Ge", "1c", 0.5, 0.5, 0.5], ["Ge", "1d", 0, 0, 0.5], ["Ge", "2g", 0, 0.5, 0.8624]], "relaxed_in": "r²SCAN", "starting_structure": "a calculated one from the Alexandria database"}, "ground_state": {"method": "r²SCAN", "program": "dft", "energy_above_hull_meV_per_atom": 57, "magnetic_order": "none"}, "notes_on_the_results": {"notes": ["The plasma frequency is 4.71 eV in the ab plane and 2.28 along c, with a root mean square of 4.06. On their own k-mesh, these sums have 0.60 states per eV and atom at the Fermi level.", "The resistivity times λ is 10.5 × 10⁻¹⁶ Ω m² in the ab plane and 39.6 along c, with a harmonic mean of 13.9."]}, "run_times": {"this_property": ["r²SCAN single point with band energies (10 atoms, 256 k-points, bands at 50 k-points): 26 s on 4 vCPUs (AMD EPYC).", "r²SCAN single point with band energies, 4 runs (10 atoms, 256 k-points): from 13 s (bands at 126 k-points) to 35 s (bands at 320 k-points) on 16 vCPUs (AMD EPYC), summing to 90 s.", "BoltzTraP2, band interpolation and Boltzmann transport, 3 runs (10 atoms, 8 bands): from 6 s (50 irreducible k-points) to 7 s (126 irreducible k-points) on 4 vCPUs (AMD EPYC), summing to 19 s.", "Together these used 27 vCPU-minutes."]}}